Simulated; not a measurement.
{"formula": "VO2", "space_group": "Pca2_1", "property": "surface energy and band edges", "of": {"face": "(0 1 0)", "termination": "O, with V at 1.03 Å, O at 2.02 Å and O at 2.26 Å beneath it as cut"}, "method": {"name": "r²SCAN+U (U = 1 eV on V) on a slab, with HSE06 for the band edges that are marked so", "program": "dft", "known_error": "Magnets with a gap are untested, and on ten faces of other crystals ionisation energies were on average 0.8 eV too low in r²SCAN and 0.4 eV off in HSE06, and up to 1.7 and 1.1 too low. No slab in those tests had a U."}, "notes": ["The slab was started in the crystal's magnetic order, and no other was tried at the face.", "The moments are sizes, for each element's outermost atoms, however deep those lie. Each is within a sphere whose radius is about 0.4 of its atom's shortest bond, so a change in that bond at the face changes the value by that alone.", "The cut parts a slightly buckled plane of atoms, and a face that ends in the whole plane can have very different values.", "The cut breaks 15.2 V–O (1.77 Å) bonds per nm², for the two new faces together.", "The slab is bare and stoichiometric. A learned potential (PET-OMat) chose its cut and starting positions, from which r²SCAN+U relaxed it, with its middle held. A reconstruction may have been missed.", "The remaining notes are on the crystal's structure and ground state.", "r²SCAN+U can choose the wrong magnetic order, or give one to a crystal that really has none.", "A U can give moments to a compound with one d electron that really has none, as it does the metal SrVO₃, and VO₂, whose ions really pair.", "With a U, an order of the d orbitals can distort a crystal far more than it really does."], "caution": "Some of these results are doubtful; see the notes after them.", "structure": {"cell": {"a": 5.36, "b": 4.473, "c": 4.896}, "sites": [["V", "4a", 0.0823, 0.249, 0], ["O", "4a", 0.1143, 0.479, 0.3475], ["O", "4a", 0.1305, 0.0269, 0.6713]], "relaxed_in": "r²SCAN+U (U = 1 eV on V)", "starting_structure": "a calculated one from the Open Quantum Materials Database", "slab": {"atoms": 60, "thickness_A": 22.4, "surface_cell": {"a": 4.9, "b": 5.36, "gamma": 90.0}}}, "values": {"surface_energy_J_per_m2": 1.33, "ionisation_energy_eV": 6.49, "electron_affinity_eV": 5.9, "ionisation_energy_hse06_eV": 7.7, "electron_affinity_hse06_eV": 5.64, "gap_at_face_eV": 0.59, "tensile_surface_stress_averaged_over_directions_N_per_m": -1.8, "outer_atoms_move_out_from_slab_middle_A": {"O": 0.01}, "moment_within_spheres_of_topmost_atoms_μB": {"V": 0.73}, "their_moment_within_spheres_in_the_crystal_μB": {"V": 0.84}}, "ground_state": {"method": "r²SCAN+U", "program": "dft", "energy_above_hull_meV_per_atom": 0, "magnetic_order": "ferromagnetic"}, "notes_on_the_results": {"notes": ["In HSE06 the crystal and the slab may have their open shells in different states, so its band edges are less sure.", "In the slab's middle, the orbitals that have a U started from the crystal's own filling. Near its faces they went on from a thinner slab's, which had started from that too. The free atoms were slightly shaken. Some or all of the outer V ions ended in another filling than the crystal's. The outer ions' other fillings weren't searched, and one may lie lower.", "Another cut of this face gives 1.44 J/m².", "The remaining notes are on the crystal's structure and ground state.", "The crystal's relaxation began in space group Pbcn with 12 atoms in the primitive cell, and didn't keep that symmetry."]}, "run_times": {"this_property": ["The learned potential PET-OMat, first guess at the structure, which DFT may not use (12 atoms): 8 s on 4 vCPUs (AMD EPYC).", "The learned potential PET-OMat, screening and relaxations of candidate slabs, 4 runs (at most 96 atoms): from 49 s (1 face) to 5.3 min (13 faces) on 16 vCPUs, summing to 9.2 min.", "r²SCAN+U relaxation in a fixed cell, 12 runs (spin-polarised): from 43 s (12 atoms, 300 k-points, 7 steps) to 5.0 min (60 atoms, 25 k-points, cell with vacuum, 6 steps) on 16 vCPUs, summing to 29 min.", "r²SCAN+U single point, 4 runs (12 atoms, spin-polarised): from 21 s (294 k-points) to 36 s (288 k-points) on 4 vCPUs (AMD EPYC), summing to 1.9 min.", "r²SCAN+U single point, 16 runs (spin-polarised): from 11 s (24 atoms, 16 k-points, cell with vacuum) to 11 min (60 atoms, 143 k-points, cell with vacuum) on 16 vCPUs, summing to 29 min.", "r²SCAN+U single point with band energies, 4 runs (spin-polarised, cell with vacuum): from 89 s (36 atoms, 42 k-points, bands at 46 k-points) to 4.0 min (60 atoms, 36 k-points, bands at 38 k-points) on 16 vCPUs (AMD EPYC), summing to 11 min.", "r²SCAN+U single point with band energies, 2 runs (12 atoms, bands at 1 k-point, spin-polarised): 13 s (64 k-points) and 23 s (216 k-points) on 4 vCPUs (AMD EPYC).", "HSE06 single point with band energies (12 atoms, 64 k-points, bands at 4 k-points, spin-polarised): 36 s on 16 vCPUs (AMD EPYC).", "HSE06 single point, 4 runs (spin-polarised, cell with vacuum): from 19 min (24 atoms, 16 k-points) to 59 min (36 atoms, 12 k-points) on 16 vCPUs, summing to 2.7 h.", "Together these used 64 vCPU-hours.", "These runs were for 6 cuts of its faces together."]}}